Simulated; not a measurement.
{"formula": "Zr6RuTe2", "space_group": "P-62m", "property": "surface energy and work function", "of": {"face": "(0 0 0 1)", "terminations": ["Zr3Ru, with Zr3Te2 at 1.81 Å beneath it as cut", "Zr3Te2, with Zr3Ru at 1.81 Å beneath it as cut"]}, "method": {"name": "r²SCAN on a slab", "program": "dft", "known_error": "In our r²SCAN tests, work functions were 0.2 eV too low on average and up to 0.7 (37 faces of 16 crystals), and five elements' mean surface energies within 21% of measurement; compounds' are untested."}, "notes": ["The surface stress is rough: in our test on one face of a metal, it went from 0.8 to 1.9 N/m with the mesh and the thickness.", "The cut breaks 27.9 Zr–Zr (3.28 to 3.63 Å), 11.2 Zr–Te (3.00 Å) and 5.6 Zr–Ru (2.66 Å) bonds per nm², for the two new faces together.", "The slab's two sides differ, so its energy and stress are their means, and any pair of numbers is in the order of the terminations.", "The slab is bare and stoichiometric. A learned potential (PET-OMat) chose its cut and starting positions, from which r²SCAN relaxed it, with its middle held. A reconstruction may have been missed, and no other thickness was tried.", "The values leave out spin–orbit coupling."], "structure": {"cell": {"a": 7.881, "c": 3.629}, "sites": [["Zr", "3f", 0.4063, 0, 0], ["Zr", "3g", 0.753, 0, 0.5], ["Ru", "1a", 0, 0, 0], ["Te", "2d", "1/3", "2/3", 0.5]], "relaxed_in": "r²SCAN", "starting_structure": "a calculated one from the Materials Cloud three-dimensional crystals database, as copied in the data set Massive Atomic Diversity", "slab": {"atoms": 27, "thickness_A": 10.9, "surface_cell": {"a": 7.88, "b": 7.88, "gamma": 120.0}}}, "values": {"mean_surface_energy_J_per_m2": 1.57, "work_function_eV": [3.56, 3.4], "mean_tensile_surface_stress_averaged_over_directions_N_per_m": 0.9, "outer_atoms_move_out_from_slab_middle_A": [{"Zr": -0.17, "Ru": -0.42}, {"Zr": -0.24, "Te": 0.23}]}, "ground_state": {"method": "r²SCAN", "program": "dft", "energy_above_hull_meV_per_atom": 1, "magnetic_order": "none"}, "run_times": {"this_property": ["The learned potential PET-OMat, first guess at the structure, which DFT may not use (9 atoms): 12 s on 4 vCPUs (AMD EPYC).", "The learned potential PET-OMat, screening and relaxations of candidate slabs, 3 runs (at most 112 atoms): from 23 s (1 face) to 3.4 min (9 faces) on 16 vCPUs (AMD EPYC), summing to 4.6 min.", "r²SCAN relaxation in a fixed cell (18 atoms, 50 k-points, cell with vacuum, 10 steps): 2.8 min on 4 vCPUs (Intel Xeon 6975P-C).", "r²SCAN relaxation in a fixed cell, 2 runs (27 atoms, cell with vacuum): 33 s (25 k-points, 7 steps) and 87 s (30 k-points, 5 steps) on 16 vCPUs (Intel Xeon).", "r²SCAN single point, 3 runs (cell with vacuum): from 14 s (18 atoms, 105 k-points) to 24 s (27 atoms, 49 k-points) on 16 vCPUs, summing to 62 s.", "r²SCAN single point, 3 runs (9 atoms): from 40 s (882 k-points) to 2.2 min (1,050 k-points) on 4 vCPUs (Intel Xeon), summing to 5.0 min.", "Together these used 2.6 vCPU-hours.", "These runs were for 3 cuts of its faces together."]}}